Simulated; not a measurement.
{"formula": "LaIrSiH", "space_group": "P4/nmm", "property": "Bader charges", "method": {"name": "r²SCAN, with Bader's analysis of the density", "program": "our DFT code", "known_error": "In our tests on over 100 crystals, our DFT code's and VASP's mean charges of an element differed by 0.01 e in the median, and by about 0.3 e at most, in perchlorates, where our DFT code's match a calculation with all the electrons."}, "notes": ["A Bader charge is not an oxidation state: in a salt it's usually smaller, and in an alloy it also counts how the atoms share the space.", "Our own script averages the atoms' charges, and gives any maximum of the density on a bond between two like atoms of a non-metal or metalloid to those atoms.", "Electrons between the atoms, as in an electride, count as an atom's unless the density has a maximum there.", "The values leave out spin–orbit coupling."], "structure": {"origin_choice": 2, "cell": {"a": 4.099, "c": 8.049}, "sites": [["La", "2c", 0.25, 0.25, 0.332], ["Ir", "2a", 0.75, 0.25, 0], ["Si", "2c", 0.25, 0.25, 0.8451], ["H", "2b", 0.75, 0.25, 0.5]], "relaxed_in": "r²SCAN", "starting_structure": "a calculated one, made by putting other elements into a structure from the Materials Project or the Crystallography Open Database and relaxing it with the learned potential PET-OMat"}, "values": {"mean_charges_e": {"La": 1.67, "Ir": -1.53, "Si": 0.56, "H": -0.7}, "mean_basin_volumes_Å3": {"La": 21.1, "Ir": 21.6, "Si": 15.8, "H": 9.0}}, "ground_state": {"method": "r²SCAN", "program": "our DFT code", "energy_above_hull_meV_per_atom": 0, "magnetic_order": "none"}, "run_times": {"this_property": ["Our DFT code, r²SCAN single point with Bader charges (8 atoms, 648 k-points): 36 s on 4 vCPUs (Intel Xeon)."]}}